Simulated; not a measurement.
{"formula": "La5Pb3S", "space_group": "P6_3/mcm", "property": "magnetic ground state among collinear orders", "method": {"name": "r²SCAN", "program": "dft", "known_error": "On metals with no moment on V to Ni or in an f shell in our tests, it told rightly whether a magnet has a net moment or is an antiferromagnet in 4 of 7, gave moments to 7 of 18 that have no magnetic order, and made weak magnets' moments several times too large. Its competing phases and elements may have used one too. Put on one zero, their energies agreed within 0.13 meV per atom in nine of ten, but about one magnetic run in fifty ended in another state."}, "notes": ["The moments are spins alone, and a site's is that within a sphere whose radius is about 0.4 of its atom's shortest bond.", "A label such as La1 counts that element's sites, in the structure's order.", "The values with spin–orbit coupling rest on a further run, with no atom moved and the spins started along c. All the others leave it out.", "The polarisation is averaged over about 0.1 eV."], "caution": "Some of these results are doubtful; see the notes after them.", "structure": {"cell": {"a": 9.669, "c": 7.155}, "sites": [["La", "4d", "1/3", "2/3", 0], ["La", "6g", 0.2435, 0, 0.25], ["Pb", "6g", 0.6047, 0, 0.25], ["S", "2b", 0, 0, 0]], "relaxed_in": "r²SCAN", "starting_structure": "a calculated one from the Materials Project"}, "values": {"magnetic_order": "ferromagnetic", "kind_of_order_is_decided_in_this_method": false, "net_moment_μB_per_formula_unit": 0.93, "magnetisation_T": 0.037, "site_moments_μB": {"La1": 0.18, "La2": 0.04, "Pb": -0.04}, "spin_polarisation_at_fermi_level_percent": 58, "with_spin_orbit": {"sizes_of_spin_moments_μB": {"La": {"from": 0.05, "to": 0.2}}, "net_spin_moment_μB_per_formula_unit": 1.05}, "without_it_on_the_same_k_points": {"sizes_of_spin_moments_μB": {"La": {"from": 0.04, "to": 0.2}}, "net_spin_moment_μB_per_formula_unit": 1.0}, "list_of_orders": [{"order": "parallel spins", "energy_meV_per_magnetic_atom": 0}, {"order": "no moments", "energy_meV_per_magnetic_atom": 6.3}]}, "ground_state": {"method": "r²SCAN", "program": "dft", "energy_above_hull_meV_per_atom": 0}, "notes_on_the_results": {"notes": ["By their coarse meshes of k-points, the list's energies can be several meV off.", "The magnetic order is undecided, since a rougher run with opposed spins, which are slight within the atomic spheres, ended near or below parallel spins and wasn't followed up. The values are for the lowest of the other states. DFT often gives a metal weak moments that the real one lacks, so this one's may not be real.", "No state is clearly lower than this one, of those found from 14 collinear starts. The list's distances and energies, per magnetic atom, are from rougher runs with fewer k-points, on the structure relaxed from parallel spins. With the full k-points, and relaxed only where that promised a gain, the best other state lies 6.4 meV per magnetic atom higher. One rougher run, whose opposed spins are slight within the atomic spheres, ended 3.4 meV per magnetic atom above parallel spins, and isn't counted among the other states. So their lead may be smaller. The atoms that count as magnetic here are 2/5 of the La."]}}